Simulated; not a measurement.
{"formula": "La2ZnGe3", "space_group": "Pmm2", "property": "electric field gradients and quadrupole couplings", "method": {"name": "r²SCAN", "program": "dft", "known_error": "In our tests on 74 crystals, 83 quadrupole couplings of various elements lay typically 10% from the measured ones, and within 25% four times in five, though small ones can be far off."}, "notes": ["The gradients are for atoms at rest. Vzz is the tensor's principal value of largest size. A coupling is the size of eQVzz/h, for the isotope's tabulated quadrupole moment Q (Stone, IAEA, INDC(NDS)-0833, 2021). A site's number counts its element's sites in the structure's order."], "caution": "Some of these results are doubtful; see the notes after them.", "structure": {"cell": {"a": 4.416, "b": 4.339, "c": 7.288}, "sites": [["La", "1a", 0, 0, 0], ["La", "1b", 0, 0.5, 0.4876], ["Zn", "1c", 0.5, 0, 0.6656], ["Ge", "1c", 0.5, 0, 0.3313], ["Ge", "1d", 0.5, 0.5, 0.1597], ["Ge", "1d", 0.5, 0.5, 0.8188]], "relaxed_in": "r²SCAN", "starting_structure": "a calculated one from the Alexandria database"}, "values": {"sites": {"La1": {"Vzz_1e21_V_per_m2": -4.22, "asymmetry": 0.17, "Vzz_axis": "along c", "isotope": "139La", "quadrupole_coupling_size_MHz": 21.0, "highest_NQR_line_MHz": 4.5}, "La2": {"Vzz_1e21_V_per_m2": 3.97, "asymmetry": 0.08, "Vzz_axis": "along a", "isotope": "139La", "quadrupole_coupling_size_MHz": 19.8, "highest_NQR_line_MHz": 4.23}, "Zn": {"Vzz_1e21_V_per_m2": 0.53, "asymmetry": 0.03, "isotope": "67Zn", "quadrupole_coupling_size_MHz": 1.58, "highest_NQR_line_MHz": 0.473}, "Ge1": {"Vzz_1e21_V_per_m2": 10.6, "asymmetry": 0.62, "isotope": "73Ge", "quadrupole_coupling_size_MHz": 50.0, "highest_NQR_line_MHz": 8.07}, "Ge2": {"Vzz_1e21_V_per_m2": -9.86, "asymmetry": 0.46, "isotope": "73Ge", "quadrupole_coupling_size_MHz": 46.7, "highest_NQR_line_MHz": 7.65}, "Ge3": {"Vzz_1e21_V_per_m2": 8.81, "asymmetry": 0.52, "isotope": "73Ge", "quadrupole_coupling_size_MHz": 41.8, "highest_NQR_line_MHz": 6.81}}}, "ground_state": {"method": "r²SCAN", "program": "dft", "energy_above_hull_meV_per_atom": 22, "magnetic_order": "none"}, "notes_on_the_results": {"notes": ["At Zn, Ge1, Ge2 and Ge3, a coarser mesh of k-points may change the gradient by up to a quarter, or by 0.04 × 10²¹ V/m² where it is small."]}, "run_times": {"this_property": ["r²SCAN single point with electric field gradients (6 atoms, 2,704 k-points): 45 s on 16 vCPUs (Intel Xeon).", "r²SCAN single point with electric field gradients (6 atoms, 1,320 k-points): 68 s on 4 vCPUs (Intel Xeon).", "Together these used 17 vCPU-minutes."]}}